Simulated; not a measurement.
{"formula": "NaLi2IrCl6", "space_group": "R3", "property": "effective masses", "method": {"name": "r²SCAN without spin–orbit coupling or phonons, as the bare bands' conductivity masses, averaged over each edge's carriers at 300 K", "program": "The DFT code and BoltzTraP2 26.3.1"}, "notes": ["A carrier's mass is the harmonic mean over directions.", "The distance to the next band is the least at one k-point, among the states within 0.1 eV of the edge.", "Spin–orbit coupling on its heavy atoms can change the masses markedly.", "Coordinates of k are in the reciprocal axes of the conventional cell.", "The remaining notes are on the crystal's structure and ground state.", "In our tests on compounds of Rh, Ir, Pd, Pt or Au with oxygen or a halogen, the gap in r²SCAN was typically 30 to 50% narrower than HSE06's, which may itself be too wide.", "With spin–orbit coupling a gap in r²SCAN is usually too narrow, so it needn't be nearer the real one than the gap without."], "caution": "Some of these results are doubtful; see the notes after them.", "structure": {"cell": {"a": 6.354, "c": 17.605}, "sites": [["Na", "3a", 0, 0, 0], ["Li", "3a", 0, 0, 0.1896], ["Li", "3a", 0, 0, 0.7046], ["Ir", "3a", 0, 0, 0.5123], ["Cl", "9b", 0.0251, 0.3514, 0.1042], ["Cl", "9b", 0.0499, 0.6883, 0.2594]], "relaxed_in": "r²SCAN", "starting_structure": "a calculated one from the Alexandria database"}, "values": {"electron_mass_mₑ": 5.2, "electron_masses_by_direction_mₑ": {"in the ab plane": 6.1, "along c": 4.0}, "electron_density_of_states_mass_mₑ": 12, "effective_density_of_conduction_states_at_300_K_per_cm3": 1e+21, "conduction_bottom_at": "near k = (0.14, 0.29, 1.01)", "distance_to_the_next_conduction_band_eV": 0.03, "hole_mass_mₑ": 3.2, "hole_masses_by_direction_mₑ": {"in the ab plane": 3.5, "along c": 2.6}, "hole_density_of_states_mass_mₑ": 11, "effective_density_of_valence_states_at_300_K_per_cm3": 9.3e+20, "valence_top_at": "zone-boundary point k = (0, 0.5, 1)", "distance_to_the_next_valence_band_eV": 0.02}, "ground_state": {"method": "r²SCAN", "program": "dft", "energy_above_hull_meV_per_atom": 36, "magnetic_order": "none"}, "notes_on_the_results": {"notes": ["The valence band comes within 0.02 eV of its top at a point near k = (0.14, 0.29, 1.01) too."], "on_the_method": {"known_error": "We have no test on bands as narrow as its electrons' and holes', whose masses depend strongly on the functional, and whose real carriers often hop as small polarons."}}, "run_times": {"this_property": ["r²SCAN single point with band energies, 2 runs (10 atoms, 4×4×4 k-mesh): 9 s (bands at 1 k-point) and 21 s (bands at 56 k-points) on 4 vCPUs (Intel Xeon).", "r²SCAN single point with band energies, 4 runs (10 atoms, 4×4×4 k-mesh): from 12 s (bands at 259 k-points) to 17 s (bands at 320 k-points) on 16 vCPUs (Intel Xeon), summing to 60 s.", "BoltzTraP2, band interpolation and Boltzmann transport (10 atoms, 5 bands, 579 irreducible k-points): 7 s on 4 vCPUs (Intel Xeon).", "Together these used 18 vCPU-minutes."]}}